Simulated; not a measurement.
{"molecule": "Co(C2H4)", "what": "The cross section and rate for the ionisation of (ethylene)cobalt by electrons, with its polarisability, in the gas", "formula": "C2H4Co", "ligands": {"C2H4": "ethylene"}, "about": "Each species is calculated as one molecule in vacuum, in its lowest form found. Molecules are chosen to fill series, and some have never been made.", "series": ["The ions of M(C2H4), in the gas", "The ions of CoL (L neutral), in the gas"], "method": {"structure": "The lowest form found of the neutral, a doublet, from starts that the learned potential OrbMol-v2 proposed. It was relaxed in ωB97X-D3(BJ), in PySCF.", "cross_section": "The binary-encounter-Bethe (BEB) model of Kim and Rudd (Phys. Rev. A 50, 3954), a formula with no fitted constant, on the binding and kinetic energies of Hartree–Fock orbitals from PySCF 2.15.1. Those are in def2-TZVP. The level with the largest share (63%) of the orbital that ωB97X-D3(BJ)'s ion lacks is moved to ωB97M-V's vertical ionisation energy, as is any that lies above that, and the others keep Hartree–Fock's energies, which are often too deep. The rates depend strongly on those levels, so they're rougher than the peak. It's the total over all the ions that a collision gives, but leaves out excitation followed by autoionisation. Orbitals of like energies are listed together. Atoms beyond Ne have that basis uncontracted, and SBKJC core potentials, after Huo and Kim (Chem. Phys. Lett. 319, 576). Ionisation from those cores is left out.", "on_G₀W₀'s_levels": "The same sum, on ωB97X-D3(BJ)'s orbitals in that basis, with their binding energies from PySCF's G₀W₀ (density-fitted, by analytic continuation), and with no level moved. Each estimates a band of the photoelectron spectrum, without spin–orbit coupling, though beyond about 20 eV a real band often breaks up into satellites. Levels that DFT puts deeper than 40 eV only keep DFT's energies, and are marked so. A level's make-up is Löwdin's, in the free atoms' orbitals. Each spin has levels of its own, which only roughly stand for the ion's multiplets.", "dipole_and_polarisability": "ωB97M-V without its VV10 term, in PySCF, with all electrons in x2c-TZVPPall and diffuse functions. The polarisability is the electronic part alone, from the dipole in small static fields."}, "checks_against_measurements": ["On 1 measured peak cross section of a transition metal's compound, BEB on Hartree–Fock's levels is off by 0.30 Å² (2.0%), but that is too few to judge. BEB on G₀W₀'s levels is off by 9.7%.", "The rates, and the cross sections away from the peak, aren't checked.", "On 23 measured first photoelectron bands of transition metals' compounds (mostly closed shells), G₀W₀ is off by a mean of 0.25 eV (2.6%) and at most 0.7 eV, which passes the limit of 5% that was set beforehand. Their deeper levels aren't checked.", "On 16 measured polarisabilities (of hydrides, halides, three metallocenes and OsO4), ωB97M-V is off by a mean of 0.31 Å³ (3.6%), which passes the limit of 6% that was set beforehand, as do its trends. It had no case like this one, so this counts as unchecked."], "doubts": ["Some of these results are doubtful; see the notes after them."], "vertical_ionisation_energy_eV": {"ωB97M-V": 6.04, "PBE0-D3(BJ)": 6.07, "r²SCAN-D4": 6.32, "B2GP-PLYP-D3(BJ)": 5.41, "CCSD(T)": 6.16}, "Hartree–Fock_orbitals_[binding_eV,kinetic_eV,electrons]": [[6.5, 12.3, 1, "moved to the ionisation energy"], [8.3, 44.0, 1], [10.3, 27.8, 1], [13.5, 39.2, 1], [13.8, 29.0, 2], [14.6, 181.1, 2], [15.1, 59.5, 1], [16.5, 59.2, 1], [16.5, 93.7, 1], [17.7, 43.5, 1], [17.9, 213.3, 1], [18.5, 153.1, 1], [18.5, 199.2, 1], [19.2, 223.3, 1], [19.3, 200.5, 1], [21.5, 54.3, 1], [22.5, 34.4, 1], [27.8, 41.0, 1], [28.8, 39.5, 1], [77.2, 113.8, 3], [86.8, 116.2, 3], [121.2, 60.1, 1], [129.2, 60.9, 1], [305.1, 435.8, 4]], "BEB_cross_section_Å²": {"8 eV": 0.756, "10 eV": 1.54, "12 eV": 2.28, "15 eV": 3.27, "20 eV": 4.89, "30 eV": 7.09, "50 eV": 8.73, "70 eV": 8.97, "100 eV": 8.64, "200 eV": 6.99, "500 eV": 4.3, "1000 eV": 2.69}, "its_peak": {"eV": 68, "Å²": 8.97}, "BEB_rate_coefficient_for_Maxwellian_electrons_m³_per_s": {"kT = 2 eV": {"with_the_methods'_highest_and_lowest_ionisation_energies": [1.5e-15, 2.8e-15]}, "kT = 3 eV": {"with_the_methods'_highest_and_lowest_ionisation_energies": [6.1e-15, 9.6e-15]}, "kT = 5 eV": {"with_the_methods'_highest_and_lowest_ionisation_energies": [2.3e-14, 3.1e-14]}, "kT = 10 eV": {"with_the_methods'_highest_and_lowest_ionisation_energies": [8.1e-14, 9.6e-14]}}, "on_G₀W₀'s_levels": {"G₀W₀_levels_[binding_eV,kinetic_eV,electrons,make-up]": [[5.9, 53.8, 1, "69% Co 4s, 24% Co 3d"], [7.6, 197.6, 1, "97% Co 3d"], [7.8, 125.6, 1, "62% Co 3d, 34% C 2p"], [7.8, 200.8, 1, "98% Co 3d"], [8.8, 142.4, 1, "60% Co 3d, 29% C 2p"], [8.9, 207.4, 2, "98% Co 3d"], [9.3, 181.2, 1, "87% Co 3d"], [9.9, 206.3, 1, "93% Co 3d"], [11.1, 82.3, 1, "64% C 2p, 30% Co 3d"], [11.5, 33.0, 1, "87% C 2p"], [13.1, 38.5, 1, "48% C 2p, 44% H 1s"], [13.2, 28.9, 1, "51% C 2p, 47% H 1s"], [14.8, 43.6, 1, "63% C 2p, 24% H 1s"], [14.9, 35.4, 1, "69% C 2p, 24% H 1s"], [16.1, 27.6, 2, "65% C 2p, 28% H 1s"], [19.5, 35.9, 1, "36% H 1s, 35% C 2s"], [19.8, 35.7, 1, "36% C 2s, 35% H 1s"], [24.4, 40.4, 2, "64% C 2s, 21% H 1s"], [65.9, 113.4, 3, "100% Co 3p", "DFT's"], [68.8, 114.6, 3, "100% Co 3p", "DFT's"], [104.0, 59.8, 1, "99% Co 3s", "DFT's"], [106.7, 60.2, 1, "99% Co 3s", "DFT's"], [279.6, 435.5, 4, "99% C 1s", "DFT's"]], "BEB_cross_section_Å²": {"8 eV": 0.357, "10 eV": 0.931, "12 eV": 1.62, "15 eV": 2.78, "20 eV": 4.79, "30 eV": 7.65, "50 eV": 10.1, "70 eV": 10.7, "100 eV": 10.6, "200 eV": 9.02, "500 eV": 5.75, "1000 eV": 3.64}, "its_peak": {"eV": 82, "Å²": 10.7}, "BEB_rate_coefficient_for_Maxwellian_electrons_m³_per_s": {"kT = 2 eV": 1.1e-15, "kT = 3 eV": 5.1e-15, "kT = 5 eV": 2.2e-14, "kT = 10 eV": 8.6e-14}, "agreement": "Its first level, at 5.89 eV, is 2% below ωB97M-V's vertical ionisation energy without its spin–orbit shift. Its peak is 20% above that on Hartree–Fock's levels, and its rate at kT = 3 eV is 27% below theirs."}, "in_ωB97M-V": {"dipole_moment_D": 0.8, "mean_polarisability_Å³": "It has no value, since the dipole didn't change linearly with the field."}, "atoms_in_ωB97X-D3(BJ)_Å": "Co 0.000 0.000 0.000; C -1.796 0.053 0.800; C -0.999 1.090 1.297; H -1.965 -0.847 1.387; H -2.538 0.244 0.028; H -0.536 1.013 2.278; H -1.109 2.104 0.919", "notes_on_the_results": {"doubts": ["Hartree–Fock's electronic state is only partly like DFT's, so the sum on its levels is rougher than usual.", "The double hybrid lies 0.63 eV outside the other functionals' range for the vertical ionisation energy. Either side may be wrong, as where one determinant describes a species badly.", "The methods disagree on the spin of Co(C2H4): the quartet is lower in PBE0-D3(BJ) and B2GP-PLYP-D3(BJ), by up to 0.09 eV. The relaxed Co(C2H4) is taken as the doublet in every method.", "In ωB97M-V, Co(C2H4) is a mixture of spins (⟨S²⟩ is 1.50, against 0.75 for a pure doublet), and no energy is corrected for that."]}, "run_times": ["ωB97X-D3(BJ) relaxations of a neutral species, with its vibrations, and its single points in four functionals and with spin–orbit coupling, and its ions at that structure, its Hartree–Fock orbitals and its dipole in small fields, in PySCF (7 atoms): 1,282 s on 4 vCPUs (AMD EPYC).", "ωB97X-D3(BJ) single points of a neutral and its cation, with the neutral's Hartree–Fock orbitals and G0W0 levels, in PySCF (7 atoms): 82 s on 4 vCPUs (AMD EPYC)."]}